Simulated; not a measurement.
{"formula": "Ni", "space_group": "Fm-3m", "property": "sound speeds, the Debye temperature, and rough estimates of the thermal conductivity", "method": {"name": "Christoffel's equation for sound, starting from the crystal as relaxed in revTPSS", "program": "VASP 6.6.1", "in_general": "The elastic constants, from strained cells in the ground state's own method, give the speeds and the Debye temperature. Cahill's model gives the conductivity of a glass, and Slack's formula a rough one for the crystal, with no scattering calculated and the anharmonicity guessed from Poisson's ratio. In our test on 51 measured crystals, with r²SCAN's elastic constants, Slack's was typically off by a factor of 2.6, either way. The ground state's own program gives the stresses. Our own scripts fit the elastic constants to them, and apply the published formulas."}, "structure": {"cell": {"a": 3.458}, "sites": [["Ni", "4a", 0, 0, 0]], "relaxed_in": "revTPSS", "starting_structure": "a measured one from the Crystallography Open Database"}, "values": {"longitudinal_sound_speed_of_a_polycrystal_in_km/s": null, "shear_sound_speed_of_a_polycrystal_in_km/s": null, "Debye_mean_of_the_sound_speeds_in_km/s": null, "highest_sound_speed_in_any_direction_in_km/s": null, "lowest_sound_speed_in_any_direction_in_km/s": null, "acoustic_impedance_of_a_polycrystal_in_MRayl": null, "Debye_temperature_from_the_elastic_constants_in_K": null, "least_lattice_thermal_conductivity_at_300_K_by_Cahill's_model_in_W/(m_K)": null, "lattice_thermal_conductivity_at_300_K_by_Slack's_formula_in_W/(m_K)": null}, "notes_on_the_results": {"notes": ["Sound, from the elastic constants by VASP's revTPSS: not settled. A strained cell lies 5.0 meV per atom lower than it would if its stress were linear in the strain, so the stresses give no reliable elastic constants. That can happen where a strain lets an open shell's orbitals or spins settle into another state, or where the crystal is near an instability."]}, "run_times": {"this_calculation": ["The learned potential PET-OMat, finite-difference Hessian to precondition DFT's relaxation, 3 runs (1 atom): 1 s each on 4 vCPUs (AMD EPYC), summing to 3 s.", "VASP, revTPSS relaxation in a fixed cell for the elastic constants, 3 runs (1 atom, 33×33×33 k-mesh, spin-polarised, 1 step): 56 s to 10 min each on 16 vCPUs, summing to 20 min.", "Together these used 5.3 vCPU-hours."]}}